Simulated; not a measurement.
{"formula": "Gd2Pt4ZnSi3", "space_group": "P-4m2", "property": "relaxed structure and formation energy", "method": {"name": "r²SCAN", "program": "our DFT code", "known_error": "On alloys and other crystals with few anions or none in our tests, it missed measured formation enthalpies by 0.05 eV per atom and volumes by 1.5% on average. Its competing phases and elements may have used any of our builds. Put on one zero, their energies agreed within 0.13 meV per atom in nine of ten, but about one magnetic run in fifty ended in another state."}, "notes": ["A learned potential took the relaxation's first steps, and DFT finished it. No distortion of lower symmetry was looked for, except any that an order of spins or orbitals brings, so the crystal may be unstable against one.", "The values with spin–orbit coupling rest on a further run, with no atom moved and the spins started along c. All the others leave it out. In our tests on six compounds, our DFT code and VASP differed by 0.01 eV per atom on average in the coupling's effect on the formation energy.", "The hull is built from a list of measured and predicted phases of these elements, in the same method. Most of those were relaxed by a learned potential and then loosely by DFT, which in a few left the potential's cell as it was.", "In our tests the cohesive energies of 22 transition metals missed by 0.4 eV per atom on average, and a compound carries its elements' errors in proportion.", "The states at the Fermi level are averaged over about 0.1 eV.", "A label such as Pt1 counts that element's sites, in the structure's order.", "Our list of phases has no other structure of this formula, so none was compared.", "r²SCAN can choose the wrong magnetic order in a metal."], "values": {"formation_energy_eV_per_atom": -1.1, "energy_above_hull_meV_per_atom": 0, "cohesive_energy_eV_per_atom": 5.72, "band_gap_eV": 0.0, "states_at_fermi_level_per_eV_per_atom": 0.44, "unenhanced_sommerfeld_coefficient_mJ_per_K2_per_mol_of_atoms": 1.03, "density_g_per_cm3": 11.78, "volume_Å3_per_atom": 17.55, "magnetic_order": "antiferromagnetic", "kind_of_order_is_decided_in_this_method": true, "net_moment_μB_per_formula_unit": 0.0, "formation_energy_with_spin_orbit_eV_per_atom": -1.087, "band_gap_with_spin_orbit_eV": 0.0, "states_at_fermi_level_with_spin_orbit_per_eV_per_atom": 0.45, "dimensions_of_bonding": 3, "is_polar": false, "nearest_neighbours_Å": {"Pt–Si": 2.35, "Pt–Zn": 2.49, "Gd–Pt": 3.17}, "neighbours": {"Gd": "8 Pt (4 at 3.17 and 4 at 3.29 Å), 6 Si (4 at 3.21 and 2 at 3.23 Å) and 2 Zn at 3.23 Å [1 more Si at 3.83 Å]", "Pt1 and Pt2": "4 Si at 2.47 Å, 4 Pt at 2.97 Å and 4 Gd at 3.29 Å", "Pt3": "3 Si (1 at 2.35 and 2 at 2.49 Å), 2 Zn at 2.49 Å and 4 Gd at 3.17 Å", "Zn": "4 Pt at 2.49 Å, 4 Si at 2.97 Å and 4 Gd at 3.23 Å", "Si1": "4 Pt at 2.49 Å, 4 Zn at 2.97 Å and 4 Gd at 3.23 Å [distorted cuboctahedron]", "Si2": "5 Pt (1 at 2.35 and 4 at 2.47 Å) and 4 Gd at 3.21 Å [1 more Gd at 3.83 Å]"}, "shortest_distances_of_other_pairs_Å": {"Si–Si": 3.94}, "lowest_mixture_of_other_formulas": [{"formula": "GdPt2Si2", "space_group": "P4/nmm", "share_of_atoms": 0.556, "formation_energy_eV_per_atom": -1.152, "structure_is_from": "the Materials Project"}, {"formula": "Gd2Pt3Si2", "space_group": "Pbam", "share_of_atoms": 0.272, "formation_energy_eV_per_atom": -1.233, "structure_is_by_analogy": true}, {"formula": "Pt7Zn12", "space_group": "Pbam", "share_of_atoms": 0.106, "formation_energy_eV_per_atom": -0.542, "structure_is_from": "the Materials Project"}, {"formula": "GdPt2Zn3", "space_group": "P6/mmm", "share_of_atoms": 0.067, "formation_energy_eV_per_atom": -0.781, "structure_is_from": "OQMD"}], "energy_above_that_mixture_meV_per_atom": -15}, "structure": {"cell": {"a": 4.193, "c": 9.978}, "sites": [["Gd", "2g", 0, 0.5, 0.254], ["Pt", "1a", 0, 0, 0], ["Pt", "1b", 0.5, 0.5, 0], ["Pt", "2g", 0, 0.5, 0.635], ["Zn", "1c", 0.5, 0.5, 0.5], ["Si", "1d", 0, 0, 0.5], ["Si", "2g", 0, 0.5, 0.87]], "relaxed_in": "r²SCAN", "before_relaxation": {"source": "a guess, made by putting other elements into another crystal's structure, and relaxing or resizing it with learned potentials", "space_group": "P-4m2", "cell": {"a": 4.193, "c": 9.99}, "sites": [["Gd", "2g", 0, 0.5, 0.2532], ["Pt", "1a", 0, 0, 0], ["Pt", "1b", 0.5, 0.5, 0], ["Pt", "2g", 0, 0.5, 0.6344], ["Zn", "1c", 0.5, 0.5, 0.5], ["Si", "1d", 0, 0, 0.5], ["Si", "2g", 0, 0.5, 0.8688]]}}, "notes_on_the_results": {"notes": ["The formation energy is relative to ferromagnetic hcp Gd, fcc Pt, hcp Zn and diamond Si.", "The relaxed crystal is itself among the listed phases, one built by analogy with a form of La₂Pt₄ZnSi₃."]}, "run_times": {"relaxation_and_ground_state": ["The learned potential PET-OMat, first guess at the structure, which DFT may not use (10 atoms): 13 s on 4 vCPUs (AMD EPYC).", "Our DFT code, r²SCAN single point, 7 runs (spin-polarised): from 23 s (10 atoms, 64 k-points) to 68 s (20 atoms, 98 k-points, light settings) on 4 vCPUs (Intel Xeon), summing to 5.3 min.", "Our DFT code, r²SCAN single point, 5 runs (spin-polarised): from 22 s (10 atoms, 576 k-points) to 52 s (20 atoms, 288 k-points) on 16 vCPUs (Intel Xeon), summing to 2.8 min.", "Our DFT code, r²SCAN relaxation, 3 runs (spin-polarised, 4 steps): from 29 s (10 atoms, 256 k-points) to 94 s (20 atoms, 288 k-points) on 16 vCPUs (Intel Xeon), summing to 2.8 min.", "Our DFT code, r²SCAN single point with band energies (20 atoms, 288 k-points, bands at 123 k-points, spin-polarised): 2.3 min on 16 vCPUs (Intel Xeon).", "Our DFT code, r²SCAN single point with density of states (20 atoms, 75 k-points, 600-point k-mesh for the density of states, spin-polarised): 79 s on 16 vCPUs (Intel Xeon).", "Our DFT code, r²SCAN+SOC single point with density of states (20 atoms, 75 k-points, 600-point k-mesh for the density of states): 2.5 min on 16 vCPUs (Intel Xeon).", "Together these used 3.5 vCPU-hours."]}}